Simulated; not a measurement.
{"formula": "C8H10MnN4O6", "space_group": "P2_1/c", "property": "magnetic ordering temperature, exchange couplings and magnons", "method": {"name": "r²SCAN+rVV10 fit to collinear orders' energies, with a classical Monte Carlo", "program": "The DFT code and UppASD 6.0.2", "known_error": "On insulators in our tests, it came within a quarter of the measured ordering temperature for 8 of 17, and was mostly too high."}, "notes": ["These values belong to the calculated collinear order, which may well not be the real one, and another order would have others.", "The couplings are from the energies of collinear orders, with the relaxed crystal held. 13 runs were made, in cells of up to 116 atoms. The k-meshes have 8 to 16 points.", "The model leaves out anisotropy, which can hold a collinear order against a small gain.", "The Curie–Weiss temperature is much rougher than an ordering temperature, and can have the wrong sign where couplings compete.", "A coupling's neighbours are the number of such pairs that an atom of its first site has, on average.", "With the same couplings, quantum spins S would have mean-field and Curie–Weiss temperatures (S + 1)/S times as large as these classical ones.", "For Cr, Mn, Fe and Ni, r²SCAN's couplings are about 1.2 to 2.2 times too strong (judging by Alaei et al., arXiv:2504.15764). Classical spins order too low, which partly hides that in the temperature.", "The remaining notes are on the crystal's structure and ground state.", "Without a U, the gap in r²SCAN+rVV10 of a compound with moments on an open d shell can be several times too narrow.", "r²SCAN+rVV10 can choose the wrong magnetic order, or give one to a crystal that really has none."], "caution": "Some of these results are doubtful; see the notes after them.", "structure": {"cell": {"a": 5.046, "b": 11.635, "c": 9.096, "beta": 98.35}, "sites": [["Mn", "2a", 0, 0, 0], ["C", "4e", 0.0169, 0.2482, 0.9105], ["C", "4e", 0.0582, 0.6357, 0.0871], ["C", "4e", 0.2166, 0.1904, 0.8311], ["C", "4e", 0.2404, 0.6319, 0.988], ["O", "4e", 0.2424, 0.0822, 0.8513], ["O", "4e", 0.3096, 0.0255, 0.1899], ["O", "4e", 0.3488, 0.2508, 0.2527], ["N", "4e", 0.1134, 0.6857, 0.4985], ["N", "4e", 0.2669, 0.7395, 0.9384], ["H", "4e", -0.0084, 0.5652, 0.1492], ["H", "4e", 0.3381, 0.1062, 0.221], ["H", "4e", 0.3484, 0.5624, 0.9456], ["H", "4e", 0.3882, 0.7386, 0.362], ["H", "4e", 0.4834, 0.5124, 0.6844]], "relaxed_in": "r²SCAN+rVV10", "starting_structure": "a measured one from the Crystallography Open Database"}, "values": {"neel_temperature_K": null, "mean_field_temperature_K": null, "curie_weiss_temperature_K": -1.4, "model_keeps_the_order": false, "magnon_bandwidth_meV": null, "mean_spins_with_what_they_induce_μB": {"Mn": 5.0}, "chief_couplings": [{"pair": "Mn–Mn", "distance_Å": 5.05, "neighbours": 2, "spins": "parallel", "J_meV": -0.08}, {"pair": "Mn–Mn", "distance_Å": 7.38, "neighbours": 4, "spins": "opposed", "J_meV": -0.03}, {"pair": "Mn–Mn", "distance_Å": 8.56, "neighbours": 4, "spins": "opposed", "J_meV": -0.02}]}, "ground_state": {"method": "r²SCAN+rVV10", "program": "dft", "energy_above_hull_meV_per_atom": 177, "magnetic_order": "antiferromagnetic", "kind_of_order_is_decided_in_this_method": false}, "notes_on_the_results": {"notes": ["They are fitted to E = −Σ J e·e over pairs of unit vectors, so a positive J favours parallel spins. There are 4 couplings, out to 9.1 Å, which take in those of longer bonds. Of the couplings, 1 is too small to tell from none, and taken as none. The fit misses the energies by 0.01 meV per spin, where those energies span 0.29 meV per spin. One of the orders lies 0.08 meV per spin below the calculated order.", "All of one atom's couplings add up to: Mn +0.05 meV. In such a sum each counts as positive where it favours this order. In the model, parallel spins lie 0.21 meV per spin above this order, with the structure held.", "Cooled in UppASD, the model ends in a spiral or canted state, 0.07 meV per spin below this order. That gain is 74.8% of the cooled state's energy. In that state the Mn–Mn pairs at 5.05 Å that are parallel in this order have a mean cosine of −0.85, and the Mn–Mn pairs at 8.56 Å that are opposed in this order have a mean cosine of +0.12.", "In a classical Monte Carlo (UppASD) the cooled state orders at 0.34 K, against 0.77 K in mean field. Since that state isn't the collinear order that was calculated, neither of its temperatures is given as a value.", "The remaining notes are on the crystal's structure and ground state.", "Its volume ends 7% smaller than in the measured structure from which it began. The calculation leaves out thermal and zero-point expansion.", "The magnetic order is undecided, since the lowest states are too close to rank with confidence.", "The gap depends on the order: in r²SCAN+rVV10 and on the same k-points, another state, with a net moment of 5.0 μB per formula unit, has a gap that is 0.07 eV narrower."]}, "run_times": {"this_property": ["r²SCAN+rVV10 single point, 13 runs (spin-polarised): from 13 s (58 atoms, 16 k-points) to 39 s (116 atoms, 8 k-points) on 16 vCPUs, summing to 5.8 min.", "UppASD, classical Heisenberg Monte Carlo temperature scan with the model's ground state (2 spins and 10 couplings per cell, supercells of some thousands of spins): 23 s on 16 vCPUs (Intel Xeon).", "Together these used 99 vCPU-minutes."]}}